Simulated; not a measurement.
{"formula": "Nb2MoCr", "space_group": "Imma", "property": "magnetic ground state among collinear orders", "method": {"name": "r²SCAN", "program": "dft", "known_error": "On metals of V to Ni other than oxides and halides in our tests, it told rightly whether a magnet has a net moment or is an antiferromagnet in 82 of 96, made strong magnets' net moments 14% too large on average, and gave moments to 13 of 22 that have no magnetic order. Its competing phases and elements may have used any of our builds. Put on one zero, their energies agreed within 0.13 meV per atom in nine of ten, but about one magnetic run in fifty ended in another state."}, "notes": ["The moments are spins alone, and a site's is that within a sphere whose radius is about 0.4 of its atom's shortest bond.", "A label such as Nb1 counts that element's sites, in the structure's order.", "Moments that are too large can reverse the polarisation's sign, as they do in iron.", "r²SCAN puts the magnetic metals Cr, Fe and Co too low in energy beside many of their compounds, so one that has been made can seem unstable, most of all where that element is among its competing phases.", "In our tests r²SCAN made most magnetic metals' net moments too large, a few by over half. A weak moment can be several times too large, and even a large one may not be real."], "caution": "Some of these results are doubtful; see the notes after them.", "values": {"magnetic_order": "ferromagnetic", "kind_of_order_is_decided_in_this_method": true, "net_moment_μB_per_formula_unit": 0.48, "magnetisation_T": 0.088, "site_moments_μB": {"Nb1": -0.24, "Nb2": -0.1, "Cr": 0.88}, "spin_polarisation_at_fermi_level_percent": -28, "list_of_orders": [{"order": "parallel spins", "energy_meV_per_magnetic_atom": 0}, {"order": "spins opposed in none of the Cr–Cr pairs at 3.10 Å, none at 4.43 Å and all at 7.00 Å", "energy_meV_per_magnetic_atom": 8.3}, {"order": "spins opposed in half of the Cr–Cr pairs at 3.10 Å, half at 4.43 Å and none at 7.00 Å (0.5 μB on Cr)", "energy_meV_per_magnetic_atom": 10.9}, {"order": "spins opposed in none of the Cr–Cr pairs at 3.10 Å, half at 4.43 Å and all at 7.00 Å (0.2 μB on only half of the Cr)", "energy_meV_per_magnetic_atom": 11.8}, {"order": "spins opposed in all of the Cr–Cr pairs at 3.10 Å, all at 4.43 Å and all at 7.00 Å (0.2 μB on Cr)", "energy_meV_per_magnetic_atom": 17.4}]}, "structure": {"cell": {"a": 3.162, "b": 4.475, "c": 17.882}, "sites": [["Nb", "4e", 0, 0.25, 0.0586], ["Nb", "4e", 0, 0.25, 0.8186], ["Mo", "4e", 0, 0.25, 0.3119], ["Cr", "4e", 0, 0.25, 0.5599]], "relaxed_in": "r²SCAN", "starting_structure": "a calculated one from the Alexandria database"}, "ground_state": {"method": "r²SCAN", "program": "dft", "energy_above_hull_meV_per_atom": 111}, "notes_on_the_results": {"notes": ["By their coarse meshes of k-points, the list's energies can be several meV off.", "The polarisation is averaged over about 0.1 eV, and is negative since it favours the minority spin.", "This is the lowest state found from 16 collinear starts. The list's distances and energies, per Cr, are from rougher runs with fewer k-points, on the structure relaxed from parallel spins. With the two compared states relaxed and with the full k-points, the best other state, which has no moments, lies 7.7 meV per Cr higher. The list leaves out further states, from +12.1 up."]}}